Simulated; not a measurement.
{"formula": "CuWO4", "space_group": "P-1", "property": "band gap", "method": {"name": "HSE06, without phonons or spin–orbit coupling, but for the values that name the coupling", "program": "dft", "known_error": "In our tests on nine magnetic oxides of copper, HSE06's gap was always wider than the measured one, by 1.4 eV on average."}, "notes": ["Whether the gap is direct is judged in the zone of the magnetic cell, which is twice as large as the crystal's primitive cell and folds its bands.", "Excitations within a partly filled d shell can absorb light far below this gap.", "That is with the moments along c, and is only an estimate, since a magnet's band edges may be other states in the two methods.", "The remaining notes are on the crystal's structure and ground state.", "A crystal with this formula and space group has been made, but this one began from another, predicted structure, and needn't have the same arrangement of atoms.", "r²SCAN can choose the wrong magnetic order, or give one to a crystal that really has none."], "values": {"band_gap_eV": 3.69, "gap_type": "indirect", "least_direct_gap_eV": 3.84, "band_gap_with_spin_orbit_eV": 3.68, "sizes_of_the_largest_moments_within_atomic_spheres_μB": {"Cu": 0.75}}, "measured": ["Measured: band gap 2.3 eV (triclinic, wolframite-related, 300 K, optical absorption).", "Measured: band gap 2.3 eV.", "Measured: ordered moment 0.67 μB (triclinic cuproscheelite, for Cu).", "Measured: ordered moment 0.67 μB (for Cu)."], "structure": {"cell": {"a": 5.166, "b": 5.401, "c": 5.785, "alpha": 113.82, "beta": 91.98, "gamma": 97.29}, "sites": [["Cu", "2i", 0.2365, 0.0452, 0.1507], ["W", "2i", 0.2403, 0.4574, 0.8057], ["O", "2i", 0.086, 0.7248, 0.2054], ["O", "2i", 0.1637, 0.774, 0.7983], ["O", "2i", 0.3282, 0.2667, 0.5035], ["O", "2i", 0.3986, 0.3105, 0.0307]], "relaxed_in": "r²SCAN", "starting_structure": "a calculated one from the Open Quantum Materials Database"}, "ground_state": {"method": "r²SCAN", "program": "dft", "energy_above_hull_meV_per_atom": 46, "band_gap_eV": 1.48, "band_gap_with_spin_orbit_eV": 1.47, "magnetic_order": "antiferromagnetic"}, "notes_on_the_results": {"notes": ["The gap with spin–orbit coupling is HSE06's, less the 0.01 eV that the coupling takes from the gap in r²SCAN on this structure.", "The remaining notes are on the crystal's structure and ground state.", "Another structure of this formula, a measured one (COD 2101692) in space group P-1 too but with its atoms arranged differently, lies 41 meV per atom below the crystal."]}, "run_times": {"this_property": ["HSE06 single point with band energies (24 atoms, 32 k-points, bands at 5 k-points, spin-polarised): 68 s on 16 vCPUs (AMD EPYC)."]}}